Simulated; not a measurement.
{"formula": "GaTa2F11", "space_group": "Ibam", "property": "refractive index and optical absorption", "method": {"name": "r²SCAN by independent particles, moved to HSE06's gap, without excitons, local fields, phonons or spin–orbit coupling", "program": "dft", "known_error": "In our tests on 54 crystals with direct gaps over 1.2 eV, it missed the refractive index measured below the gap by 3% on average, while Abbe numbers were about a quarter too high, and absorption near the edge was often only half the measured."}, "notes": ["The onsets share the error of HSE06's gap. We have no test on such crystals, and in our tests on other compounds of early transition metals HSE06 was usually wider than the measured gap, mostly an edge of absorption, by 0.4 to 1.0 eV.", "Coordinates of k are in the reciprocal axes of the conventional cell.", "The remaining notes are on the crystal's structure and ground state.", "The gap of a halide in r²SCAN is typically 25 to 35% too narrow, by our tests.", "With spin–orbit coupling a gap in r²SCAN is usually too narrow, so it needn't be nearer the real one than the gap without."], "caution": "Some of these results are doubtful; see the notes after them.", "values": {"refractive_index_at_long_wavelengths": 1.57, "electronic_permittivity": 2.45, "refractive_index_at_589_nm": 1.59, "refractive_index_at_589_nm_by_polarisation": {"along a": 1.55, "along b": 1.61, "along c": 1.61}, "birefringence_at_long_wavelengths": 0.048, "birefringence_at_589_nm": 0.053, "abbe_number": 35, "onset_of_direct_absorption_at_1_per_μm_eV": 4.64, "onset_above_band_gap_eV": 0.13, "onset_of_direct_absorption_at_10_per_μm_eV": 4.87, "direct_absorption_at_589_nm_per_μm": 0, "efficiency_of_an_ideal_solar_cell_0.5_μm_thick_by_direct_absorption_percent": 0.0}, "structure": {"cell": {"a": 7.853, "b": 10.097, "c": 11.927}, "sites": [["Ga", "4a", 0, 0, 0.25], ["Ta", "8j", 0.1143, 0.3144, 0], ["F", "4d", 0.5, 0, 0], ["F", "8j", 0.1342, 0.7103, 0], ["F", "16k", 0.0993, 0.181, 0.1115], ["F", "16k", 0.2376, 0.4038, 0.1129]], "relaxed_in": "r²SCAN", "starting_structure": "a calculated one from the Alexandria database"}, "ground_state": {"method": "r²SCAN", "program": "dft", "energy_above_hull_meV_per_atom": 58, "magnetic_order": "none"}, "notes_on_the_results": {"notes": ["Every transition is moved up by 0.75 eV, which makes the least direct gap 4.53 eV, as in HSE06. The band gap in HSE06 is 4.50 eV, and without phonons nothing is absorbed between the two.", "The transition across r²SCAN's least direct gap, at the zone-boundary point k = (0, 0, 1), is forbidden or nearly so: its Kane energy 2|p|²/m is under 0.01 eV. The first transition at that point whose mean Kane energy is 1 eV or more lies 1.94 eV higher.", "Some polarisation reaches 1 per μm at 4.60 eV, and at 5.06 eV all of them do, a spread of 0.47 eV. By axis, it is first reached at 5.06 eV along a, 4.63 eV along b and 4.60 eV along c.", "Up to 12 eV, the mean ε₂, smoothed by 0.1 eV, has 5 peaks, of which the lowest in energy and the most prominent are 0.67 at 4.9 eV, 0.42 at 5.7 eV, 3.8 at 8.0 eV and 2.3 at 10.8 eV.", "Spin–orbit coupling, which is left out, narrows the least direct gap by 0.12 eV, and may move the onsets by as much."]}, "run_times": {"this_property": ["HSE06 single point with band energies (28 atoms, 16 k-points, bands at 3 k-points): 25 s on 16 vCPUs (AMD EPYC).", "r²SCAN single point with independent-particle optics (28 atoms, 45 k-points, 232 bands, k·p interpolation between the k-points): 1.9 min on 4 vCPUs (AMD EPYC).", "r²SCAN single point with independent-particle optics (28 atoms, 45 k-points, 1 k-point for the optics, 73 empty bands): 38 s on 4 vCPUs (AMD EPYC).", "Together these used 17 vCPU-minutes."]}}